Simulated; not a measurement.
{"formula": "CuInGa2", "space_group": "Cmcm", "property": "plasma frequency and Fermi velocity", "method": {"name": "r²SCAN", "program": "The DFT code and BoltzTraP2 26.3.1", "known_error": "In our tests on 28 metals, its plasma frequencies missed the measured ones by 13% in the median and were mostly too high, most of all in the magnets Fe and FeSn, at 1.7 and 2.6 times the measured."}, "notes": ["BoltzTraP2 interpolated the bands from 1748 irreducible k-points. The sums over the Fermi surface are at 300 K, without spin–orbit coupling. The plasma frequency is Drude's, unscreened. All electrons are taken to have one mean free path λ, which isn't calculated. Correlations that make electrons heavier are left out."], "values": {"plasma_frequency_eV": 8.13, "rms_fermi_velocity_1e5_m_per_s": 11.2, "resistivity_times_mean_free_path_1e-16_ohm_m2": 8.94, "lowest_plasma_frequency_eV": 7.42, "highest_plasma_frequency_eV": 8.8, "resistivity_times_mean_free_path_along_best_axis_1e-16_ohm_m2": 7.85, "resistivity_times_mean_free_path_along_worst_axis_1e-16_ohm_m2": 10.2}, "structure": {"cell": {"a": 3.931, "b": 9.356, "c": 7.629}, "sites": [["Cu", "4c", 0, 0.2253, 0.25], ["In", "4c", 0, 0.9421, 0.25], ["Ga", "8f", 0, 0.3548, 0.5455]], "relaxed_in": "r²SCAN", "starting_structure": "a calculated one from the Alexandria database"}, "ground_state": {"method": "r²SCAN", "program": "dft", "energy_above_hull_meV_per_atom": 95, "magnetic_order": "none"}, "notes_on_the_results": {"notes": ["The plasma frequency is 8.80 eV along b, 8.11 along a and 7.42 along c, with a root mean square of 8.13. On their own k-mesh, these sums have 0.35 states per eV and atom at the Fermi level.", "The resistivity times λ is 7.85 × 10⁻¹⁶ Ω m² along b, 9.08 along a and 10.2 along c, with a harmonic mean of 8.94."]}, "run_times": {"this_property": ["r²SCAN single point with band energies (8 atoms, 400 k-points, bands at 102 k-points): 26 s on 4 vCPUs (AMD EPYC).", "r²SCAN single point with band energies, 6 runs (8 atoms, 400 k-points): from 11 s (bands at 248 k-points) to 28 s (bands at 1,748 k-points) on 16 vCPUs (AMD EPYC), summing to 99 s.", "BoltzTraP2, band interpolation and Boltzmann transport, 4 runs (8 atoms): from 16 s (7 bands, 248 irreducible k-points) to 31 s (7 bands, 1,748 irreducible k-points) on 4 vCPUs (AMD EPYC), summing to 83 s.", "Together these used 34 vCPU-minutes."]}}